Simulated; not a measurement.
{"formula": "ZnSe", "space_group": "F-43m", "property": "point defect", "of": {"defect": "Co on Zn's site"}, "method": {"name": "HSE06 supercell at one k-point, with the atoms relaxed from where r²SCAN left them after a search in PBEsol, and corrected for its size, with r²SCAN's changes of energy in a larger supercell of 128 atoms", "program": "VASP 6.6.1, with our DFT code for the band gap and the permittivities, and pydefect 0.10.1 for the correction", "known_error": "Twelve levels of V to Ni in five semiconductors, none an oxide or halide, lay 0.2 eV too near the valence band on average and up to 0.75; those tests had no larger supercell and no relaxation in the hybrid. This method failed a later check on 3d metals on a host atom's site, though it would have passed without the cases in Ge. It missed 10 of 29 measured levels, and we allowed at most a fifth. With each missed one put at a band edge, it was off by 22% of the gap on average, and a guess of mid-gap by 22%. That leaves out 16 more, which it hadn't settled or hadn't been run for. Of the 14 in hosts other than Ge it missed 1, and was off by 9%, against that guess's 22%."}, "notes": ["Where Co has a partly filled d or f shell, its levels are less sure, since its starting structures and spins come from semilocal functionals, and a hybrid too can misplace such a shell.", "Only the nearest neighbours are listed, so longer bonds may be left out.", "The remaining notes are on the crystal's structure and ground state.", "The gap in r²SCAN is typically 20 to 30% too narrow, by our tests."], "caution": "Some of these results are doubtful; see the notes after them.", "values": {"host_band_gap_eV": 2.42, "stable_charges": [0], "further_charges_may_be_stable": true, "transition_levels": []}, "structure": {"cell": {"a": 5.666}, "sites": [["Zn", "4a", 0, 0, 0], ["Se", "4c", 0.25, 0.25, 0.25]], "relaxed_in": "r²SCAN", "starting_structure": "a measured one from the Crystallography Open Database"}, "ground_state": {"method": "r²SCAN", "program": "our DFT code", "energy_above_hull_meV_per_atom": 0, "magnetic_order": "none"}, "notes_on_the_results": {"notes": ["Charges from +3 to −3 were calculated, in a supercell of 54 atoms whose images lie 12.0 Å apart. There, at one mean-value k-point, away from Γ, VASP relaxed 37 defect structures with PBEsol, and then, with r²SCAN, the best at each charge that the defect held. A relaxation stops, often at its first step in the second functional, once it is predicted to gain under 4 meV more in the first or 8 meV in the second, and that gain is counted. One that runs out of steps may have up to 50 meV left. The size correction (after Kumagai and Oba) uses a static permittivity of 9.5.", "VASP then relaxed the perfect cell and seven of the defect's structures in HSE06, on the same lattice. The perfect cell's atoms hardly moved. The valence-band top is the perfect cell's highest level, moved by r²SCAN's step from its k-point to the true top, and the gap of 2.4 eV is HSE06's by our DFT code.", "With r²SCAN, VASP also relaxed the states that are stable or nearly so in a larger supercell, of 128 atoms whose images lie 16.0 Å apart, and corrected them likewise. That changed their energies by 0.00 eV at 0 and +0.03 eV at −1. HSE06 wasn't run in that cell, and its energies at those charges are given the same changes.", "The defect is neutral at every Fermi level, with no level found in the gap. No positive state was found to be stable in the gap. No negative state was found to be stable in the gap (though the crossing (0/−1) lies only 0.08 eV inside the conduction band).", "Counting from the valence-band top, the study from r²SCAN's energies, in the same gap, has (0/−1) at 2.21 eV.", "At a charge of 0, with three unpaired electrons and 93% of the atoms' spin on one Co, it has 4 Se at 2.44 Å, where Zn had 4 Se at 2.45 Å.", "At a charge of −2 the run of a structure that isn't among the stable ones in r²SCAN didn't finish soundly, and is left out.", "The defect's own relaxation in HSE06 gained 0.04 eV at +3, 0.00 eV at 0, 0.01 eV at −1 and 0.01 eV at −3.", "HSE06 often makes so wide a gap too narrow, by a few tenths of an eV or, in the widest, by over 2 eV, so levels may lie further from one edge or both than is given, and one just inside the true gap may be missed.", "The functionals r²SCAN, HSE06 and DD-RSH-CAM disagree on whether this defect can turn negative (an acceptor level): in r²SCAN it is stable at a charge of 0 and −1; in HSE06 and DD-RSH-CAM at 0. A level counts here however deep it is, and needn't dope the crystal. Further charges may be stable in r²SCAN and HSE06. No level has a value in two of them. These results aren't independent: each hybrid starts from r²SCAN's structures and spins and tries no other charge, and r²SCAN takes HSE06's band edges.", "Across a series of dopants on Zn's site in this crystal, r²SCAN, HSE06 and DD-RSH-CAM mostly agree on the trend of the levels that all three give as values. Among 9 dopants, 42 pairs of those levels have the same charges and lie at least 5% of the gap apart in some functional, and all three put 40 of these pairs in the same order. That leaves out any level that one of them doesn't settle, on which they may agree less. On whether a dopant can turn positive, negative, both or neither anywhere in the gap, they agree for 8 of the 11 whose stable charges all three give."]}, "run_times": {"this_property": ["Our DFT code, r²SCAN single point (2 atoms, 6×6×6 k-mesh): 4 s on 4 vCPUs (Intel Xeon).", "Our DFT code, HSE06 single point (2 atoms, 6×6×6 k-mesh): 4 s on 16 vCPUs (Intel Xeon).", "Our DFT code, r²SCAN single point with band energies (2 atoms, 7×7×7 k-mesh, bands at 4 k-points): 4 s on 4 vCPUs (Intel Xeon).", "Our DFT code, r²SCAN DFPT Γ-point phonons, permittivity and Born charges with their ground state (2 atoms, 7×7×7 k-mesh, 10×10×10 k-mesh for the density and further k-points of its own for the field's response): 21 s on 4 vCPUs (Intel Xeon).", "pydefect, finite-size charge corrections, 49 runs: 1 to 3 s each on 4 vCPUs, summing to 1.8 min.", "Its runs, timed or not, include those on the perfect crystal, and the semilocal search for the defect's structures."]}}